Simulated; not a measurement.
{"formula": "CaGeN2", "space_group": "I-42d", "property": "lattice thermal conductivity", "of": {"temperature_K": 300}, "method": {"name": "harmonic phonons by finite displacements in r²SCAN", "program": "Our DFT code for the forces and phonopy 4.13 for the interpolation, with our own scripts for the force constants and sums", "known_error": "In our tests of r²SCAN, 11 of 136 crystals with a measured structure had an imaginary mode, and in 7 crystals whose lowest mode was at 20i to 73i cm⁻¹, VASP's lay within 9 cm⁻¹ of it."}, "notes": ["Wavevectors q are in the reciprocal axes of the conventional cell.", "The remaining notes are on the crystal's structure and ground state.", "A real form can lie above another if it is made at high pressure or temperature. DFT can also misrank two forms, as r²SCAN puts rutile above anatase, and hcp Co above bcc.", "The gap in r²SCAN is typically 20 to 30% too narrow, by our tests."], "caution": "Some of these results are doubtful; see the notes after them.", "structure": {"cell": {"a": 5.419, "c": 7.157}, "sites": [["Ca", "4a", 0, 0, 0], ["Ge", "4b", 0, 0, 0.5], ["N", "8d", 0.3295, 0.25, 0.125]], "relaxed_in": "r²SCAN", "starting_structure": "a calculated one from the Materials Project"}, "values": {"conductivity_W_per_m_K": null}, "ground_state": {"method": "r²SCAN", "program": "our DFT code", "energy_above_hull_meV_per_atom": 7, "magnetic_order": "none"}, "notes_on_the_results": {"notes": ["No conductivity was calculated, since the Boltzmann equation needs every phonon to be real.", "There are imaginary modes at 1 of the 7 wavevectors that were calculated. The lowest calculated mode is 39i cm⁻¹ at the zone-boundary point q = (0, 0, 1). It has 45% of its kinetic energy on N, 42% on Ca and 12% on Ge. N moves furthest. So the crystal would distort at 0 K, unless zero-point motion prevents it. Heat can make such a structure stable, which harmonic phonons can't show.", "The remaining notes are on the crystal's structure and ground state.", "The crystal lies 7 meV per atom above another structure of this formula, one from our own calculations in space group Pca2_1."]}, "run_times": {"this_property": ["Our DFT code, r²SCAN single point, 9 runs (8 atoms, 256 k-points): 12 to 24 s each on 4 vCPUs (AMD EPYC), summing to 3.0 min.", "Our DFT code, r²SCAN single point, 36 runs: from 10 s (16 atoms, 128 k-points) to 28 s (32 atoms, 64 k-points) on 16 vCPUs (AMD EPYC), summing to 9.7 min.", "Our DFT code, r²SCAN DFPT permittivity and Born charges with their ground state (8 atoms, 5×5×5 k-mesh, further k-points of its own for the field's response): 20 s on 4 vCPUs (AMD EPYC).", "phonopy, phonon spectrum and thermal properties from given force constants (8 atoms): 4 s on 4 vCPUs (AMD EPYC).", "phonopy, phonon density of states from given force constants (8 atoms): 3 s on 4 vCPUs (AMD EPYC).", "Together these used 2.8 vCPU-hours."]}}